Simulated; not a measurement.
{"formula": "InCrSbF6", "space_group": "P1", "property": "refractive index and optical absorption", "method": {"name": "r²SCAN+U+rVV10 by independent particles, moved to HSE06's gap, without excitons, local fields, phonons or spin–orbit coupling", "program": "dft", "known_error": "We have no test on magnets, and in our tests on 54 other crystals with direct gaps over 1.2 eV, it missed the refractive index measured below the gap by 3% on average."}, "notes": ["In a magnet one shift for all transitions is crude, and those within an ion's own shell, which colour many such crystals, are missing. Local fields would lower the index and the absorption most for light polarised perpendicular to its layers. In our tests on four layered semiconductors, that index less the one within the layers was 0.2 to 0.6 too high, so a large birefringence may be half the real one, and a small one many times too small or of the wrong sign. If p, d or f levels of Sb form a band edge, spin–orbit coupling mixes them, which can brighten a weak or forbidden transition, though not one that parity forbids, and can shrink the spread between polarisations.", "The onsets share the error of HSE06's gap. In our tests on 44 magnetic insulators of 3d metals, HSE06 missed the measured gap, mostly an edge of absorption, by 0.7 eV on average, and was usually too wide.", "Coordinates of k are in the reciprocal axes of the conventional cell.", "The remaining notes are on the crystal's structure and ground state.", "In our tests on five chlorides and bromides, the gap in r²SCAN with a U was up to 1.5 eV too narrow. We have tested no fluoride, whose gap may be several eV too narrow.", "r²SCAN+U+rVV10 can choose the wrong magnetic order, or give one to a crystal that really has none."], "caution": "The crystal's structure or ground state is in some doubt; see the notes after the results.", "structure": {"cell": {"a": 4.595, "b": 5.529, "c": 6.039, "alpha": 110.47, "beta": 93.13, "gamma": 89.45}, "sites": [["In", "1a", 0, 0, 0], ["Cr", "1a", 0.572, 0.3093, 0.7004], ["Sb", "1a", 0.4927, 0.6747, 0.3376], ["F", "1a", 0.3752, 0.3063, 0.2938], ["F", "1a", 0.3557, 0.5721, 0.9405], ["F", "1a", 0.3783, 0.04, 0.7728], ["F", "1a", 0.7405, 0.5886, 0.6018], ["F", "1a", 0.795, 0.0264, 0.4836], ["F", "1a", 0.8381, 0.5346, 0.1654]], "relaxed_in": "r²SCAN+U+rVV10 (U = 1 eV on Cr)", "starting_structure": "a calculated one from the Alexandria database"}, "values": {"refractive_index_at_long_wavelengths": 1.81, "electronic_permittivity": 3.26, "refractive_index_at_589_nm": 1.86, "refractive_index_at_589_nm_by_polarisation": {"at 44° from a": 1.81, "at 46° from b": 1.84, "at 34° from c": 1.94}, "birefringence_at_long_wavelengths": 0.102, "birefringence_at_589_nm": 0.132, "abbe_number": 19, "onset_of_direct_absorption_at_1_per_μm_eV": 3.65, "onset_above_band_gap_eV": 0.31, "onset_of_direct_absorption_at_10_per_μm_eV": 4.0, "direct_absorption_at_589_nm_per_μm": 0, "efficiency_of_an_ideal_solar_cell_0.5_μm_thick_by_direct_absorption_percent": 0.6}, "ground_state": {"method": "r²SCAN+U+rVV10", "program": "dft", "energy_above_hull_meV_per_atom": 259, "magnetic_order": "ferromagnetic", "kind_of_order_is_decided_in_this_method": false}, "notes_on_the_results": {"notes": ["Every transition is moved up by 1.02 eV, which makes the least direct gap 3.59 eV, as in HSE06. The band gap in HSE06 is 3.34 eV, and without a phonon or the flip of a spin nothing is absorbed between the two.", "The transition across r²SCAN+U+rVV10's least direct gap, at the zone-boundary point k = (0.5, 0.5, −0.5), is weak: its Kane energy 2|p|²/m is 0.35 eV, as a mean over polarisations. The first transition at that point whose mean Kane energy is 1 eV or more lies 0.58 eV higher.", "Some polarisation reaches 1 per μm at 3.59 eV, and at 3.94 eV all of them do, a spread of 0.34 eV. The first polarisation lies nearly perpendicular to the bc plane and the last at 45° from b, 87° apart.", "Up to 11 eV, the mean ε₂, smoothed by 0.1 eV, has peaks of 2.9 at 5.2 eV, 2.9 at 6.8 eV, 2.7 at 8.1 eV and 2.6 at 9.8 eV.", "The remaining notes are on the crystal's structure and ground state.", "The crystal's relaxation moved far from the starting structure.", "The magnetic order is undecided, since the lowest states are too close to rank with confidence.", "The gap depends on the order: in r²SCAN+U+rVV10 and on the same k-points, another state, with opposed spins and no net moment, has a gap that is 0.28 eV wider."]}, "run_times": {"this_property": ["HSE06 single point with band energies (9 atoms, 48 k-points, bands at 6 k-points, spin-polarised): 26 s on 16 vCPUs (AMD EPYC).", "r²SCAN+U+rVV10 single point with independent-particle optics (9 atoms, 288 k-points, 80 bands, k·p interpolation between the k-points, spin-polarised): 67 s on 16 vCPUs (AMD EPYC).", "r²SCAN+U+rVV10 single point with independent-particle optics (9 atoms, 288 k-points, 1 k-point for the optics, 21 empty bands, spin-polarised): 69 s on 16 vCPUs (AMD EPYC).", "Together these used 43 vCPU-minutes."]}}